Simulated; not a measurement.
{"formula": "Dy3CuGeSe7", "space_group": "P6_3", "property": "point defect", "of": {"defect": "N on Se's site", "site": ["Se", "6c", 0.0931, 0.5719, 0.746]}, "method": {"name": "HSE06 supercell at one k-point, with the atoms held where r²SCAN left them after a search in PBEsol, and corrected for its size", "program": "VASP 6.6.1, with our DFT code for the band gap and the permittivities, and pydefect 0.10.1 for the correction", "known_error": "Only two deep acceptors' levels were checked, which were 0.06 and 0.13 eV deeper than measured; it binds localised holes less deeply than our study in r²SCAN, by up to 2 eV in the widest gaps."}, "notes": ["Only the nearest neighbours are listed, so longer bonds may be left out.", "The remaining notes are on the crystal's structure and ground state.", "Dy is calculated as trivalent, with its 4f electrons held in the core, so their moment and levels are left out. Its PAW file is pslibrary's, regenerated with an added f projector that was set by agreement with VASP.", "r²SCAN puts Cu's and Ag's filled d levels too high, so such a compound's gap is typically 0.6 to 1.1 eV too narrow, and can close."], "caution": "Some of these results are doubtful; see the notes after them.", "structure": {"cell": {"a": 10.234, "c": 6.168}, "sites": [["Dy", "6c", 0.1411, 0.3574, 0], ["Cu", "2a", 0, 0, 0.4271], ["Ge", "2b", "1/3", "2/3", 0.5832], ["Se", "2b", "1/3", "2/3", 0.2031], ["Se", "6c", 0.0931, 0.5719, 0.746], ["Se", "6c", 0.107, 0.262, 0.4485]], "relaxed_in": "r²SCAN", "starting_structure": "a measured one from the Crystallography Open Database"}, "values": {"host_band_gap_eV": 2.04, "stable_charges": [0, -1], "further_charges_may_be_stable": true, "transition_levels": [{"charges": "0/-1", "above_valence_band_eV": null, "below_conduction_band_eV": null}]}, "ground_state": {"method": "r²SCAN", "program": "our DFT code", "energy_above_hull_meV_per_atom": 7, "magnetic_order_without_4f_moments": "none"}, "notes_on_the_results": {"notes": ["Charges from +1 to −1 were calculated, in a supercell of 48 atoms whose images lie 10.2 Å apart. There, at one mean-value k-point, away from Γ, VASP relaxed 13 defect structures with PBEsol, and then, with r²SCAN, the best at each charge that the defect held. A relaxation stops, often at its first step in the second functional, once it is predicted to gain under 4 meV more in the first or 8 meV in the second, and that gain is counted. One that runs out of steps may have up to 50 meV left. The size correction (after Kumagai and Oba) uses a static permittivity of 16.3 to 16.6 by axis. Of three sites it is on the one that is lowest at a charge of −1, by 0.07 and 0.18 eV in PBEsol. Its other charges were started only there, and on another site its levels may differ.", "VASP then ran HSE06 on two of the defect's structures and on the perfect cell, with the atoms held. Those are the states that were stable in r²SCAN or might become so, and the hybrid hasn't tested any other charge. The valence-band top is the perfect cell's highest level, moved by r²SCAN's step from its k-point to the true top, and the gap of 2.0 eV is HSE06's by our DFT code. The 4f electrons of Dy are held in the core, so any band edge, level or trapping that they would bring is left out.", "A carrier is widely spread in the hybrid. In so small a cell its exchange with itself and the size correction then make its level too deep, so that isn't settled. In our tests such acceptors came out 0.15 to 0.35 eV deeper than measured.", "As the Fermi level rises through the gap, the defect's charge goes from 0 to −1. (0/−1) isn't settled, and came out 0.15 eV above the valence-band top and 1.88 eV below the conduction-band bottom. No positive state was found to be stable in the gap (but no starting structure put a second hole into the first one's distortion).", "Counting from the valence-band top, the study from r²SCAN's energies, in the same gap, has (0/−1) at 0.28 eV. That study's energy at a charge of 0 isn't plain r²SCAN's, whose self-interaction tends to spread a carrier. The trapped hole's energy is taken from its orbital, as calculated in the same structure without that carrier.", "At a charge of −1, it has 1 Ge at 1.87 Å and 3 Dy at 2.20 to 2.80 Å, where Se had 1 Ge at 2.37 Å and 3 Dy at 2.93 to 3.21 Å, and lies 0.4 Å off the site, and one Dy atom has moved 1.3 Å towards the defect's site. At a charge of 0, with one unpaired electron and 61% of the atoms' spin on one Cu and two Se, it has 1 Ge at 1.86 Å and 3 Dy at 2.17 to 2.88 Å, where Se had 1 Ge at 2.37 Å and 3 Dy at 2.93 to 3.21 Å, and lies 0.4 Å off the site, and one Dy atom has moved 1.3 Å towards the defect's site.", "At a charge of 0 a carrier has a wide orbital, which in so small a cell gains up to 0.12 eV too much by exchange with itself, so it may be bound that much less."]}, "run_times": {"this_property": ["Our DFT code, r²SCAN single point (24 atoms, 36 k-points): 47 s on 4 vCPUs (AMD EPYC).", "Our DFT code, HSE06 single point with band energies (24 atoms, 45 k-points, bands at 2 k-points): 5.0 min on 32 vCPUs (AMD EPYC).", "Our DFT code, r²SCAN single point with band energies (24 atoms, 45 k-points, bands at 4 k-points): 56 s on 4 vCPUs (AMD EPYC).", "Our DFT code, r²SCAN DFPT Γ-point phonons, permittivity and Born charges with their ground state (24 atoms, 45 k-points, 288-point k-mesh for the field's response in a reduced basis): 59 min on 16 vCPUs (AMD EPYC).", "pydefect, finite-size charge corrections, 24 runs: 2 to 4 s each on 4 vCPUs, summing to 62 s.", "Its runs, timed or not, include those on the perfect crystal, and the semilocal search for the defect's structures."]}}